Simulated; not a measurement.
{"film": "amorphous Zn₂SiO₄", "guest": "Be", "charge": "+2", "method": "Plane-wave PAW DFT in our DFT code, at Γ, in fixed periodic cells with one added atom of the guest. Many starts were proposed by a learned potential, and r²SCAN found every structure here, with a cutoff of 330 eV, coarse grids and a held total spin. Energies are single points at those structures, with a free spin and the program's search for lower electronic states, in r²SCAN, r²SCAN+rVV10 and PBEsol at 570 eV, and in HSE06 and DD-PBE0 at 510 eV. (The cutoffs are smooth, and the program's warnings quote their upper ends, 10% higher.) Another method may prefer another site, spin or path than r²SCAN's. DD-PBE0 is PBE0 with 1/ε∞ of exact exchange, here 0.32. A full shell with a wide gap was tested for a magnetic state only in r²SCAN. There is no spin–orbit coupling, and no thermal or zero-point term. A cell's highest filled and lowest empty Kohn–Sham levels are given where they lie at the guest, shifted for its images, which can put them outside the gap.", "cells": "The film is modelled by 5 periodic cells, with no surface, which were chosen from 8 for a low energy and a wide gap. They were quenched from the melt, with springs to keep hot anions from pairing: 5 by the learned potential NEP89, under 1 GPa, at a median of about 8 K/ps. The learned potential PET-MAD-S 1.6 then annealed each briefly and kept whichever of 320 or more local disturbances lowered it, and r²SCAN+rVV10 relaxed it to zero stress. This record uses 2 of them.", "check_against_measurements": "This film and charge haven't been checked. In the method's main check, which it missed, singly charged ions' barriers in SiO₂ and As₂Se₃ were about a quarter too low. Six looser comparisons were from 56% too low to 31% too high, and four disputed or doubtful measurements were missed by factors of 2 to 9.", "known_errors": "Cells' barriers scatter by a median 21% of their mean. A missed chain leaves a barrier too high, and a missed site too low. Searched twice as hard from another seed, 11 barriers under 2.8 eV moved by a mean of 7% (37% at worst). Higher ones are usually too high: 11 moved by a mean of 12% (39% at worst), mostly downwards. The RPA, at r²SCAN's structures, differed from 113 full shells' barriers by a mean of 4%, and VASP's r²SCAN from 14 barriers by 1%. In cells four times as large, 9 barriers at charge +1 moved by a mean of 1.4%, and 3 other saddles weren't found again. Real films have rarer and deeper traps, and other defects, than a few small cells do.", "film_alone": {"atoms_in_a_cell": {"O": 64, "Si": 16, "Zn": 32}, "density_g_per_cm3": 4.56, "r²SCAN_permittivity_at_Γ_as_a_median_of_three_cells": {"static": 9.92, "optical": 3.15}, "gap_at_Γ_eV": {"r²SCAN": 2.85, "r²SCAN+rVV10": 2.79, "PBEsol": 2.27, "HSE06": 4.15, "DD-PBE0": 5.62}}, "definitions": "A cell's barrier is the highest top on the lowest chain of hops found that takes the guest from its lowest site to a site at least 10 Å away, and counts from the lowest site. The search, in r²SCAN, pulled the guest from the low sites in many directions, ran elastic bands between some of them, converged the saddles that mattered, and relaxed to both sides of each. The other methods were run only at the first site and r²SCAN's one or two highest tops, so they can miss their own highest. It's that atom's own barrier, with no field and no other defect. The charge is the whole cell's, and the barrier has no correction for its images. The film's strain energy is that of its atoms as they stand, with the guest taken away, over the untouched film. Its lasting change compares the last site with the first, each emptied and relaxed. Two of the film's atoms count as bonded up to 0.33 Å over their covalent radii's sum, unless both are Si, Ge, B or P and they share two or more N, O or C neighbours. A bond is listed as broken or made only if their distance also changes by over 0.5 Å, and a metal's contacts with metals, Si or Ge aren't listed.", "this_charge's_mean_energy_over_the_stablest_at_mid-gap_eV": {"r²SCAN": 0.0, "HSE06": 0.0}, "mean_barrier_eV": {"r²SCAN": 2.52, "r²SCAN+rVV10": 2.49, "PBEsol": 2.4, "HSE06": 2.61, "DD-PBE0": 2.7}, "methods_spread_percent_of_r²SCAN's": 12, "methods_agree_on_the_cells'_order": true, "rates": {"about": "log₁₀ of the rate a second of such a move, from each method's mean barrier, with an assumed prefactor of 10¹³ a second, no field, and the film and the charge unchanged. An error of 0.2 eV is 1.5 powers of ten at 400 °C.", "100 °C": {"r²SCAN": -21.0, "r²SCAN+rVV10": -20.6, "PBEsol": -19.4, "HSE06": -22.3, "DD-PBE0": -23.5, "r²SCAN's_slowest_and_fastest_cells": [-22.2, -20.0]}, "400 °C": {"r²SCAN": -5.9, "r²SCAN+rVV10": -5.6, "PBEsol": -5.0, "HSE06": -6.5, "DD-PBE0": -7.2, "r²SCAN's_slowest_and_fastest_cells": [-6.5, -5.3]}}, "by_cell": {"cell 1": {"search": "14 paths that a learned potential proposed, 586 pulls (4 of them drawing together atoms of the film that had lost a bond) and 22 bands met 390 sites and 84 converged saddles, in 28,129 force calls, of which the last 4,347 gained little or nothing. It had gone on from a lower site that was found after it first ended.", "barrier_eV": {"r²SCAN": 2.45, "r²SCAN+rVV10": 2.42, "PBEsol": 2.28, "HSE06": 2.48, "DD-PBE0": 2.6}, "r²SCAN": {"lowest_site": {"film's_bonds_changed": {"broken": {"Zn–O": 9, "Si–O": 1}, "made": {"Zn–O": 6, "Si–O": 1}}, "neighbours_Å": "O 1.52, O 1.53, O 1.58", "guest's_Bader_charge_e": 1.76, "cell's_moment_μB": 0, "film's_strain_energy_eV": 3.3, "atoms_within_3.6_Å_of_the_guest_xyz": "O 0.90 1.19 0.31; O -1.38 0.31 -0.58; O 1.00 -1.21 -0.12; Zn 2.32 0.22 -0.84; Si 1.43 -2.12 1.18; Zn -1.54 -0.33 -2.41; Si 0.93 2.74 -0.10; Zn -2.93 -0.06 0.52; Zn -2.15 2.35 -0.65; O 1.93 -1.16 2.36; O -1.24 -3.09 -0.56; O 0.14 -2.99 1.67; O -0.53 3.45 -0.27; O 0.00 -1.04 -3.41; O 1.69 2.76 -1.53"}, "highest_top": {"distance_from_the_lowest_site_Å": 3.7, "film's_bonds_changed_since_then": {"broken": {"Zn–O": 10, "Si–O": 1}, "made": {"Zn–O": 10, "Si–O": 1}}, "neighbours_Å": "O 1.60, O 1.62, O 1.64, Zn 2.42", "guest's_Bader_charge_e": 1.77, "cell's_moment_μB": 0, "film's_strain_energy_eV": 5.01, "atoms_within_3.6_Å_of_the_guest_xyz": "O -0.55 0.56 -1.39; O -1.19 -0.73 0.83; O 1.62 0.30 -0.03; O 1.05 -2.02 -0.50; O 0.41 1.66 1.67; Zn -0.11 -1.43 -1.95; Si 1.70 1.77 0.68; Zn -2.73 0.37 0.40; Zn 0.87 1.82 -2.17; Zn 2.13 -1.85 1.08; Zn 2.55 -0.65 -1.66; Si -1.58 -1.61 2.17; O 1.40 2.82 -0.54; Zn 0.35 0.35 3.22; O -1.65 -2.49 -1.56; O 1.51 -1.15 2.81; Zn -1.95 1.04 -2.65; O 1.11 -0.73 -3.22"}, "hops": [{"top_eV": 1.57, "top_is": "the highest point of a pull or a band, as no saddle converged", "neighbours_at_the_top_Å": "O 1.50, O 1.53, O 1.54", "next_site_eV": 0.79, "neighbours_there_Å": "O 1.50, O 1.52, O 1.56", "guest_moves_Å": 0.4, "film's_largest_move_Å": 2.4, "lesser_sites_passed": 1}, {"top_eV": 2.4, "neighbours_at_the_top_Å": "O 1.47, O 1.60, O 1.69", "next_site_eV": 1.49, "neighbours_there_Å": "O 1.58, O 1.64, O 1.64, O 1.95", "guest_moves_Å": 2.9, "film's_largest_move_Å": 2.2, "lesser_sites_passed": 8}, {"top_eV": 2.45, "neighbours_at_the_top_Å": "O 1.60, O 1.62, O 1.64, Zn 2.42", "next_site_eV": 0.92, "neighbours_there_Å": "O 1.52, O 1.52, O 1.55", "guest_moves_Å": 3.7, "film's_largest_move_Å": 1.9, "lesser_sites_passed": 7}, {"top_eV": 1.57, "neighbours_at_the_top_Å": "O 1.53, O 1.63, O 1.83, O 1.94", "next_site_eV": 0.62, "neighbours_there_Å": "O 1.54, O 1.57, O 1.57", "guest_moves_Å": 2.0, "film's_largest_move_Å": 1.4, "lesser_sites_passed": 2}, {"top_eV": 2.02, "neighbours_at_the_top_Å": "O 1.54, O 1.64, O 1.78, O 2.19", "next_site_eV": 1.39, "neighbours_there_Å": "O 1.62, O 1.65, O 1.70, O 1.73", "guest_moves_Å": 4.4, "film's_largest_move_Å": 1.3, "lesser_sites_passed": 5}, {"top_eV": 2.19, "neighbours_at_the_top_Å": "O 1.57, O 1.60, O 1.62, O 2.09", "next_site_eV": 2.12, "neighbours_there_Å": "O 1.60, O 1.65, O 1.69, O 1.74", "guest_moves_Å": 1.9, "film's_largest_move_Å": 0.8, "lesser_sites_passed": 1}], "film's_bonds_changed_at_the_end": {"broken": {"Zn–O": 12, "Si–O": 1}, "made": {"Zn–O": 11, "Si–O": 1}}, "lasting_change_in_the_film_eV": -0.31}}, "cell 2": {"search": "18 paths that a learned potential proposed, 742 pulls (16 of them drawing together atoms of the film that had lost a bond) and 22 bands met 450 sites and 132 converged saddles, in 35,995 force calls, of which the last 4,065 gained little or nothing. It had gone on from a lower site that was found after it first ended.", "barrier_eV": {"r²SCAN": 2.6, "r²SCAN+rVV10": 2.56, "PBEsol": 2.52, "HSE06": 2.74, "DD-PBE0": 2.79}, "r²SCAN": {"lowest_site": {"film's_bonds_changed": {"broken": {"Zn–O": 14, "Si–O": 1}, "made": {"Zn–O": 11, "Si–O": 1}}, "neighbours_Å": "O 1.52, O 1.53, O 1.59", "guest's_Bader_charge_e": 1.76, "cell's_moment_μB": 0, "film's_strain_energy_eV": 2.56, "atoms_within_3.6_Å_of_the_guest_xyz": "O 1.21 -0.49 -0.77; O 0.24 0.53 1.41; O -1.48 0.20 -0.55; Si -1.68 1.84 -0.79; Si -0.70 0.00 2.65; Si 1.28 -1.47 -2.08; Zn 2.68 0.90 -0.53; Zn 0.90 2.49 1.14; O -1.25 2.60 0.60; O -0.59 2.25 -1.91; O -0.18 -1.36 -2.79; Zn -3.06 -0.41 0.57; O -0.37 -1.60 2.69; Zn -1.70 -1.98 -1.86; O -2.27 0.30 2.31; O 1.93 2.65 -0.55"}, "highest_top": {"distance_from_the_lowest_site_Å": 8.6, "film's_bonds_changed_since_then": {"broken": {"Zn–O": 13, "Si–O": 1}, "made": {"Zn–O": 11, "Si–O": 1}}, "neighbours_Å": "O 1.54, O 1.56, O 1.76", "guest's_Bader_charge_e": 1.77, "cell's_moment_μB": 0, "film's_strain_energy_eV": 4.41, "atoms_within_3.6_Å_of_the_guest_xyz": "O -0.30 -1.34 0.70; O -0.03 1.56 0.13; O 1.66 0.09 -0.59; O -1.91 0.28 -1.24; Si 1.47 1.79 -0.50; Si 0.34 -1.45 2.27; Zn 1.28 -1.21 -2.06; O 1.41 -0.28 2.32; Zn -1.58 2.09 1.00; O -0.63 -1.56 -2.49; Zn 2.71 -0.86 1.01; Zn -0.77 -2.85 -0.66; Si -1.62 -0.26 -2.75; O -1.85 0.99 2.55; O 1.52 2.29 -2.05; Zn -2.64 -0.84 2.19"}, "hops": [{"top_eV": 2.54, "neighbours_at_the_top_Å": "O 1.51, O 1.53, Zn 2.57", "next_site_eV": 1.33, "neighbours_there_Å": "O 1.67, O 1.67, O 1.68, O 1.70", "guest_moves_Å": 4.5, "film's_largest_move_Å": 1.8, "lesser_sites_passed": 5}, {"top_eV": 2.58, "neighbours_at_the_top_Å": "O 1.47, O 1.56, O 2.13, O 2.18", "next_site_eV": 0.18, "neighbours_there_Å": "O 1.63, O 1.64, O 1.67, O 1.67", "guest_moves_Å": 2.8, "film's_largest_move_Å": 4.3, "lesser_sites_passed": 5}, {"top_eV": 2.31, "neighbours_at_the_top_Å": "O 1.47, O 1.52, O 2.05", "next_site_eV": 1.4, "neighbours_there_Å": "O 1.53, O 1.56, O 1.68", "guest_moves_Å": 0.9, "film's_largest_move_Å": 1.6, "lesser_sites_passed": 1}, {"top_eV": 2.6, "neighbours_at_the_top_Å": "O 1.47, O 1.49", "next_site_eV": 1.38, "neighbours_there_Å": "O 1.56, O 1.57, O 1.58", "guest_moves_Å": 3.2, "film's_largest_move_Å": 1.4, "lesser_sites_passed": 5}, {"top_eV": 2.6, "neighbours_at_the_top_Å": "O 1.54, O 1.56, O 1.76", "next_site_eV": 1.61, "neighbours_there_Å": "O 1.60, O 1.62, O 1.64, O 1.82", "guest_moves_Å": 3.7, "film's_largest_move_Å": 1.3, "lesser_sites_passed": 5}, {"top_eV": 2.51, "neighbours_at_the_top_Å": "O 1.54, O 1.58, O 1.84, O 2.11", "next_site_eV": 2.23, "neighbours_there_Å": "O 1.53, O 1.55, O 1.61", "guest_moves_Å": 1.8, "film's_largest_move_Å": 1.7, "lesser_sites_passed": 2}], "film's_bonds_changed_at_the_end": {"broken": {"Zn–O": 14, "Si–O": 1}, "made": {"Zn–O": 14, "Si–O": 1}}, "lasting_change_in_the_film_eV": 0.15}}}, "run_times": ["further relaxations at one charge, in r²SCAN at the searches' cutoff, in our DFT code, 2 runs (113 atoms): 79 to 80 s each on one H100.", "a stretch of the search for hops, in r²SCAN at the searches' cutoff, in our DFT code, 10 runs (113 atoms): 310 to 1,651 s each on one H100.", "searches for saddles and their ends with a learned potential, and not DFT, 8 runs (113 atoms): 309 to 659 s each on one shared H100.", "saddles from proposed paths, in r²SCAN at the searches' cutoff, in our DFT code, 4 runs (113 atoms): 117 to 181 s each on one H100.", "relaxations of the film with the guest taken out, in r²SCAN at the searches' cutoff, in our DFT code, 4 runs (112 atoms): 209 to 499 s each on 4 vCPUs (AMD EPYC 9755).", "single points in r²SCAN, with the search for lower states, in our DFT code, 10 runs (112 to 113 atoms): 59 to 382 s each on 8 vCPUs (AMD EPYC 9755).", "bands that could complete a lower chain, in r²SCAN at the searches' cutoff, in our DFT code, 4 runs (113 atoms): 48 to 63 s each on one H100.", "single points in r²SCAN, then r²SCAN+rVV10, then PBEsol, with the search for lower states, in our DFT code, 6 runs (113 atoms): 79 to 137 s each on 8 vCPUs (AMD EPYC 9755).", "single points in HSE06, then DD-PBE0, with the search for lower states, in our DFT code, 6 runs (113 atoms): 14 to 23 s each on one H100."]}